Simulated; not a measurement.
{"formula": "Nb4AlC3", "space_group": "P6_3/mmc", "property": "relaxed structure and ground state", "method": {"name": "r²SCAN0", "program": "dft", "in_general": "The crystal is relaxed with density functional theory in a plane-wave PAW code, using r²SCAN0, a hybrid of r²SCAN with a quarter of exact exchange, with spin. DFT starts from a learned potential's guess (PET-MAD or PET-OMat) where that lies near the starting structure, and from the starting structure too where the guess goes far. A few collinear magnetic orders are tried wherever a moment survives, and the relaxation keeps the starting symmetry unless such an order lowers it. All this is at 0 K, for perfectly ordered crystals, without zero-point energy, spin–orbit coupling, a Hubbard U or long-range dispersion forces. Here r²SCAN relaxes each crystal first and searches its magnetic orders. r²SCAN0 then relaxes it again on a coarser k-mesh, and its energy is corrected to the usual mesh by the change that r²SCAN shows between the two. In HSE06, where we tested it, that leaves an error of about 2 meV per atom in an insulator, and up to 20 in a metal. Where both functionals give a crystal no moments and a gap of over 0.15 eV, and r²SCAN shows that the coarser mesh displaces its structure, that is corrected in the same way."}, "notes": ["r²SCAN0 began from r²SCAN's result, and ran on a coarser k-mesh. Its energy is corrected to the usual mesh by the change that r²SCAN shows between the two, which in a metal leaves it uncertain by 5 to 20 meV per atom."], "structure": {"cell": {"a": 3.126, "c": 24.109}, "sites": [["Nb", "4e", 0, 0, 0.1568], ["Nb", "4f", "1/3", "2/3", 0.0554], ["Al", "2c", "1/3", "2/3", 0.25], ["C", "2a", 0, 0, 0], ["C", "4f", "1/3", "2/3", 0.6081]], "relaxed_in": "r²SCAN0", "starting_structure": "a calculated one from the Materials Project", "before_relaxation": {"space_group": "P6_3/mmc", "cell": {"a": 3.16, "c": 24.365}, "sites": [["Nb", "4e", 0, 0, 0.1572], ["Nb", "4f", "1/3", "2/3", 0.0552], ["Al", "2c", "1/3", "2/3", 0.25], ["C", "2a", 0, 0, 0], ["C", "4f", "1/3", "2/3", 0.6087]]}}, "values": {"volume_Å3_per_atom": 12.75, "density_g_per_cm3": 7.08, "formation_energy_eV_per_atom": -0.749, "band_gap_eV": 0.0, "magnetic_order": "none"}, "notes_on_the_results": {"notes": ["Relaxed Nb₄AlC₃: space group P6_3/mmc, 16 atoms in the primitive cell, 12.75 Å³ per atom, 7.08 g/cm³", "Neighbours: Nb1 has 3 C at 2.15 Å, 3 Al at 2.88 Å and 9 Nb (3 at 3.04 and 6 at 3.13 Å). Nb2 has 6 C (3 at 2.21 and 3 at 2.25 Å) and 12 Nb (3 at 3.04, 6 at 3.13 and 3 at 3.22 Å) [NbC₆ octahedron]. Al has 6 Nb at 2.88 Å and 6 Al at 3.13 Å [anticuboctahedron]. C1 has 6 Nb at 2.25 Å. C2 has 6 Nb (3 at 2.15 and 3 at 2.21 Å).", "Formation energy: −0.749 eV per atom, from bcc Nb (space group Im-3m), fcc Al (space group Fm-3m) and graphite (space group P6_3/mmc).", "Magnetism: no moments. No lower state with moments came from a search in r²SCAN, or from a start with high spins in r²SCAN0.", "r²SCAN had relaxed the crystal to 12.97 Å³ per atom.", "Band gap (r²SCAN0): none, so it is a metal."]}, "run_times": {"this_calculation": ["r²SCAN single point, 7 runs (16 atoms): from 5 s (64 k-points) to 22 s (512 k-points) on 4 vCPUs, summing to 83 s.", "r²SCAN relaxation (16 atoms, 288 k-points, 5 steps): 24 s on 4 vCPUs (Intel Xeon 6975P-C).", "r²SCAN0 single point, 3 runs (16 atoms, 64 k-points): from 42 s to 1.9 min (spin-polarised) on 16 vCPUs (AMD EPYC), summing to 3.8 min.", "r²SCAN0 relaxation (16 atoms, 64 k-points, 7 steps): 2.8 min on 16 vCPUs (AMD EPYC).", "Together these used 1.9 vCPU-hours."]}}